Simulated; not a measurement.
{"capacitor": "A film of wurtzite Al₀.₆₇Sc₀.₃₃N (0001), 8 cation planes thick, at the polar bulk's lattice, between W(110) electrodes, with 1/3 N removed for each outermost cation at the top face", "model": "It's a periodic stack at 0 K, which starts as one domain with abrupt, coherent interfaces, though the search may move their outermost anions. One slab of the electrode joins the film's top to the next image's bottom, which shorts the capacitor. The cell's area is 82.9 Å², each plane has 9 of the film's cations, and the electrodes are strained onto it. The alloy is one ordered arrangement, with the same composition in every layer, and its rarer cations in zigzag chains of neighbours across the film, so its gap can differ from a random alloy's. Unless a change is named, the film starts stoichiometric, in whole bilayers. Polarisation is counted from the flat, layered form's, so it points to the metal-polar face.", "method": "Plane-wave PAW DFT in VASP 6.6.1 at 520 eV, with 3 irreducible k-points, Gaussian smearing of 0.15 eV and no spin. For each face the learned potential PET-MAD proposed structures, from a basin-hopping search of the registry and the outermost atoms' places, at one orientation of the electrode. Where it found several low ones, they were ranked by three DFT steps each, in a film of 6 cation planes whose middle was held as in the bulk. The whole stack's atoms and its third cell vector were then relaxed in r²SCAN+rVV10, with PET-MAD proposing the steps. Every other method is a single point on that structure. A barrier is the distance from the Fermi level to the film's band edge, extrapolated to its outermost cations along the straight line of the electrostatic potential at its middle's atoms, whose slope is the field. In a polar (001) fluorite that line is fitted with a tail from each face, which falls to 31% a plane, so its field is the one that the middle would have without the faces' distortions. r²SCAN+rVV10's edges are those of a crystal that repeats the film's middle, on a Γ-centred mesh and without spin–orbit coupling. Each other method's edges are those, moved by its difference from r²SCAN+rVV10 in the bulk. r²SCAN+rVV10, PBEsol, LDA and RPBE, whose gaps are too small, are each self-consistent in the whole stack, as is TASK, whose gap is wider. The values with HSE06's edges keep r²SCAN+rVV10's potential and Fermi level in the stack. The polarisation is the Berry phase of the crystal that repeats the middle, and the displacement field adds the electrons' response to the film's field, by PBEsol's optical permittivity. A layer's offset is null where it lacks a fifth or more of the bulk's anions. A contact is a pair within 1.2 times the sum of its covalent radii, and isn't a bond where anions lie between two metals.", "known_errors": "These ideal interfaces miss our marks against measured ones, which are rough, oxidised and full of defects. Our 52 barriers with HSE06's edges are a mean of 0.6 eV (28%) off, counting three that we couldn't calculate as wholly wrong, and their changes between electrodes 0.47 eV (94%), with 71% of signs right. In GaN the Fermi level always came out too near the valence band, by up to 1.2 eV. In our own tests, HSE06 in the whole stack differed from its edges alone by a mean of 0.15 eV, and by up to 0.7 (25%). An electrode twice as thick moved two stacks' barriers by up to 0.07 eV (3%), and Quantum ESPRESSO matched VASP's PBEsol barriers to a mean of 0.01 eV (under 1%). The barriers' changes on switching also miss our mark. Eight are a mean of 0.7 eV (130%) from measured ones, which is worse than guessing no change. SrRuO₃'s screening length on BaTiO₃ is 2.1 and 3.4 times two measured ones. An electrode twice as thick moved two stacks' changes by 0.05 eV (14 and 10%). The four built-in voltages that we checked against measurements were a mean of 1.3 V (about 190%) off, and two had the wrong sign. These energies have no measured values to be checked against. Faces of nearly the same energy can have very different barriers, and the search can miss a lower one. Between HfO₂, Hf₀.₅Zr₀.₅O₂ and ZrO₂ on one electrode, beyond the usual shift between those films, 30% of the barriers differed by over 0.25 eV (14% of their mean), and the worst by 2.5 eV, which can reverse the change on switching. So such a difference may come from the face that was found, and not from the film or electrode.", "numerical_checks": {"polarised_upwards": "The relaxation took 9 DFT points, and left a largest force of 0.030 eV/Å. A single point with spin ended with no moment over 0.05 µB. A finer k-mesh moves PBEsol's barriers by up to 0.010 eV (0.4% of its gap), and the voltage across the film from 0.134 to 0.145 V (by 8%).", "polarised_downwards": "The relaxation took 9 DFT points, and left a largest force of 0.025 eV/Å. A single point with spin ended with no moment over 0.05 µB. A finer k-mesh moves PBEsol's barriers by up to 0.012 eV (0.4% of its gap), and the voltage across the film from -0.477 to -0.469 V (by 2%)."}, "the_film's_bulk": {"lattice": "stress-free", "atoms_in_its_cell": 12, "that_cell's_r²SCAN+rVV10_edges_A": [5.636, 5.657, 4.96], "angles_deg": [90.0, 90.0, 119.9], "gaps_eV": {"r²SCAN+rVV10": 3.28, "PBEsol": 2.8, "LDA": 2.75, "RPBE": 2.94, "TASK": 3.93, "HSE06": 4.2}, "the_polar_phase's_r²SCAN+rVV10_polarisation_across_the_film_uC_per_cm2": 106.3, "its_PBEsol_optical_permittivity": 5.7}, "the_electrodes": {"crystal": "bcc W", "face": "W(110)", "r²SCAN+rVV10_bulk_a_b_c_A": [3.153, 3.153, 3.153], "principal_strains_to_fit_the_film_percent": [3.2, -4.7], "atomic_planes": 5, "atoms_in_its_first_plane": {"W": 12}}, "on_switching": {"about": "Each polarity has its own lowest interfaces, so these include any change in their bonding or registry, which a real electrode may not follow. The effective screening length is ε₀ times the barrier's change over the displacement field's, and is negative where that bonding outweighs the imperfect screening.", "the_bottom_electrode": {"electron_barrier_with_the_polarisation_pointing_away_less_towards_it_eV": {"r²SCAN+rVV10": -0.49, "PBEsol": -0.46, "LDA": -0.44, "RPBE": -0.47, "TASK": -0.53, "the_methods_agree_in_sign": "yes", "PBEsol_on_a_finer_k-mesh": -0.44}, "r²SCAN+rVV10_effective_screening_length_A": -0.02}, "the_top_electrode": {"electron_barrier_with_the_polarisation_pointing_away_less_towards_it_eV": {"r²SCAN+rVV10": -0.17, "PBEsol": -0.15, "LDA": -0.14, "RPBE": -0.16, "TASK": -0.2, "the_methods_agree_in_sign": "yes", "PBEsol_on_a_finer_k-mesh": -0.17}, "r²SCAN+rVV10_effective_screening_length_A": -0.007}, "built-in_voltage_as_the_top's_electron_barrier_less_the_bottom's_interpolated_to_no_displacement_field_V": {"r²SCAN+rVV10": -0.18, "PBEsol": -0.17, "LDA": -0.17, "RPBE": -0.16, "TASK": -0.22, "the_methods_agree_in_sign": "yes"}, "mean_of_the_two_electron_barriers_upwards_less_downwards_eV": {"r²SCAN+rVV10": -0.16, "PBEsol": -0.15, "LDA": -0.15, "RPBE": -0.16, "TASK": -0.17, "the_methods_agree_in_sign": "yes"}, "energy_polarised_upwards_less_downwards_J_per_m2": {"r²SCAN+rVV10": 0.57, "PBEsol": 0.49, "LDA": 0.5, "RPBE": 0.5, "the_methods_agree_in_sign": "yes", "PBEsol_on_a_finer_k-mesh": 0.49}, "r²SCAN+rVV10_voltage_on_the_top_electrode_that_would_make_both_equally_stable_to_first_order_V": -0.26}, "what_the_change_does": {"about": "These are against the same capacitor with no change. The changed face was searched afresh, so they include any change in its reconstruction or registry, which can outweigh a small change's own effect. The N goes to N₂ at 0 K, with no zero-point energy or correction of the molecule's binding.", "without_the_change": "It stays polar, with 103% of the bulk's polarisation across its middle.", "polarised_upwards": {"outcome": "It stays polar, with 101% of the bulk's polarisation across its middle.", "shift_of_the_top's_electron_barrier_eV": {"r²SCAN+rVV10": -0.36, "PBEsol": -0.34, "LDA": -0.34, "RPBE": -0.34, "TASK": -0.41, "the_methods_agree_in_sign": "yes"}, "energy_of_the_change_eV_for_each_atom_removed": {"r²SCAN+rVV10": 3.11, "PBEsol": 2.72, "LDA": 3.14, "RPBE": 2.21, "the_methods_agree_in_sign": "yes", "PBEsol_on_a_finer_k-mesh": 2.71}}, "polarised_downwards": {"outcome": "It stays polar, with 103% of the bulk's polarisation across its middle.", "shift_of_the_top's_electron_barrier_eV": {"r²SCAN+rVV10": -0.02, "PBEsol": -0.02, "LDA": -0.03, "RPBE": -0.01, "TASK": -0.05, "the_methods_agree_in_sign": "too close to tell"}, "energy_of_the_change_eV_for_each_atom_removed": {"r²SCAN+rVV10": 2.14, "PBEsol": 1.88, "LDA": 2.29, "RPBE": 1.36, "the_methods_agree_in_sign": "yes", "PBEsol_on_a_finer_k-mesh": 1.86}}}, "polarised_upwards": {"outcome": "It stays polar, with 101% of the bulk's polarisation across its middle.", "between_the_outermost_cation_planes_A": 17.48, "barriers_at_the_bottom_and_top_eV": {"HSE06's edges on r²SCAN+rVV10's line-up": {"for_electrons": [1.33, 1.48], "for_holes": [2.91, 2.76]}, "r²SCAN+rVV10": {"for_electrons": [0.99, 1.14], "for_holes": [2.34, 2.19]}, "PBEsol": {"for_electrons": [0.76, 0.89], "for_holes": [2.08, 1.95]}, "LDA": {"for_electrons": [0.72, 0.84], "for_holes": [2.07, 1.95]}, "RPBE": {"for_electrons": [0.85, 1.0], "for_holes": [2.14, 1.98]}, "TASK": {"for_electrons": [1.32, 1.46], "for_holes": [2.65, 2.51]}, "PBEsol_on_a_finer_k-mesh": {"for_electrons": [0.76, 0.9], "for_holes": [2.08, 1.94]}}, "upward_field_in_the_film_MV_per_cm": {"r²SCAN+rVV10": 0.9, "PBEsol": 0.8, "LDA": 0.7, "RPBE": 0.9, "TASK": 0.8}, "r²SCAN+rVV10_in_the_middle": {"upward_polarisation_of_its_structure_at_no_field_uC_per_cm2": 107.8, "upward_displacement_field_uC_per_cm2": 108.3, "strain_across_the_film_percent": 0.2}, "r²SCAN+rVV10_cation_planes_from_the_bottom": {"height_A": [0.0, 2.49, 4.97, 7.45, 9.94, 12.43, 14.92, 17.48], "cations'_offset_above_their_layer's_anions_A": [0.54, 0.51, 0.51, 0.51, 0.51, 0.51, 0.51, null], "that_offset_in_the_bulk_A": [0.5, 0.5, 0.5, 0.5, 0.5, 0.5, 0.5, 0.5], "states_at_the_Fermi_level_per_eV_and_cation": [0.051, 0.0049, 0.00069, 0.00016, 0.00045, 0.0038, 0.024, 0.09], "cations'_mean_Bader_charge_e": [2.18, 2.22, 2.23, 2.23, 2.23, 2.22, 2.08, 1.58]}, "r²SCAN+rVV10_interfaces": {"bottom": {"outermost_cations_to_the_electrode's_first_plane_A": 2.57, "that_plane's_buckling_A": 0.26, "outermost_non-metals'_heights_beyond_those_cations_A": {"N": [0.11, 0.25, 0.41, 0.45, 0.6, 0.66, 0.71, 0.72, 0.91]}, "contacts_from_the_film_to_the_electrode": [{"pair": "N–W", "per_nm2": 18.1, "shortest_and_mean_A": [2.05, 2.32]}, {"pair": "Al–W", "per_nm2": 18.1, "shortest_and_mean_A": [2.68, 3.05]}, {"pair": "Sc–W", "per_nm2": 15.7, "shortest_and_mean_A": [2.7, 3.31]}], "Bader_charge_of_the_electrode's_nearer_half_e_per_nm2": 3.26, "outermost_non-metals'_mean_Bader_charges_e": {"N": -2.01}, "search": "PET-MAD relaxed 192 structures, and DFT tried 4. In J/m² over the chosen one they had 0.00, 0.02, 0.15, 0.16 in r²SCAN+rVV10, roughly, and 0.00, 0.16, 0.21, 0.25 on PET-MAD."}, "top": {"outermost_cations_to_the_electrode's_first_plane_A": 2.49, "that_plane's_buckling_A": 0.36, "outermost_non-metals'_heights_beyond_those_cations_A": {"N": [-0.7, -0.69, -0.67, -0.62, -0.61, -0.5]}, "contacts_from_the_film_to_the_electrode": [{"pair": "Al–W", "per_nm2": 21.7, "shortest_and_mean_A": [2.63, 2.94]}, {"pair": "Sc–W", "per_nm2": 18.1, "shortest_and_mean_A": [2.66, 3.46]}], "Bader_charge_of_the_electrode's_nearer_half_e_per_nm2": -4.59, "outermost_non-metals'_mean_Bader_charges_e": {"N": -2.21}, "search": "PET-MAD relaxed 192 structures, and DFT tried 4. In J/m² over the chosen one they had 0.00, 0.07, 0.14, 0.23 in r²SCAN+rVV10, roughly, and 0.00, 0.03, 0.08, 0.09 on PET-MAD."}}, "r²SCAN+rVV10_structure": {"formula": "Sc24N69Al48W60", "cell_A": [[5.636, 0.0, 0.0], [-2.818, 14.715, 0.0], [-0.02, -2.823, 31.477]], "only_these_atoms_are_printed": "those from 0.7 Å inside the outermost cations' planes to 3.7 Å outside", "atoms_x_y_z_A": "W 5.04 0.54 -2.71; W 2.39 7.73 -2.69; W 0.71 10.17 -2.68; W -1.30 12.59 -2.63; W 1.43 5.38 -2.61; W 0.53 2.84 -2.57; W 4.36 5.25 -2.54; W 3.37 10.23 -2.51; W 1.50 12.77 -2.50; W 2.25 0.27 -2.48; W 3.21 2.83 -2.48; W -0.55 7.81 -2.46; N 4.69 1.90 -0.91; N 1.82 3.15 -0.72; N 1.82 6.69 -0.71; N -1.23 11.65 -0.66; N 2.02 9.78 -0.60; N 1.66 12.84 -0.45; N -0.93 8.02 -0.41; N 2.08 0.08 -0.25; Sc 2.78 14.63 -0.15; N -0.79 4.94 -0.11; Sc -0.10 9.88 -0.05; Sc 2.80 4.93 -0.02; Al 2.89 1.72 -0.01; Al 2.87 8.13 0.02; Al -0.09 13.05 0.02; Al 0.06 3.29 0.03; Al 2.71 11.44 0.06; Al 0.08 6.57 0.09; N -0.20 9.79 16.79; N 2.86 11.60 16.81; N 0.16 6.69 16.86; N 0.07 12.90 16.87; N 5.54 0.00 16.98; Sc 2.00 0.01 17.30; Sc 1.88 9.79 17.33; Al -1.00 11.39 17.40; Al -0.93 8.17 17.43; Sc -0.33 4.75 17.50; Al 1.85 13.08 17.50; Al 2.65 3.04 17.58; Al -0.33 1.77 17.65; Al 1.88 6.74 17.65; W 2.34 4.95 19.78; W 1.34 2.48 19.87; W 4.18 2.53 19.91; W 0.45 0.02 19.94; W -1.32 9.87 19.94; W 3.31 7.44 19.95; W -0.35 12.30 19.95; W 2.46 12.20 20.01; W 0.45 7.41 20.01; W 3.31 0.06 20.04; W 1.47 9.81 20.12; W -0.53 5.00 20.14"}}, "polarised_downwards": {"outcome": "It stays polar, with 103% of the bulk's polarisation across its middle.", "between_the_outermost_cation_planes_A": 17.44, "barriers_at_the_bottom_and_top_eV": {"HSE06's edges on r²SCAN+rVV10's line-up": {"for_electrons": [1.82, 1.3], "for_holes": [2.42, 2.94]}, "r²SCAN+rVV10": {"for_electrons": [1.48, 0.96], "for_holes": [1.85, 2.36]}, "PBEsol": {"for_electrons": [1.21, 0.73], "for_holes": [1.63, 2.1]}, "LDA": {"for_electrons": [1.16, 0.7], "for_holes": [1.63, 2.09]}, "RPBE": {"for_electrons": [1.32, 0.84], "for_holes": [1.66, 2.15]}, "TASK": {"for_electrons": [1.85, 1.26], "for_holes": [2.12, 2.71]}, "PBEsol_on_a_finer_k-mesh": {"for_electrons": [1.2, 0.73], "for_holes": [1.64, 2.11]}}, "upward_field_in_the_film_MV_per_cm": {"r²SCAN+rVV10": -3.0, "PBEsol": -2.7, "LDA": -2.6, "RPBE": -2.8, "TASK": -3.4}, "r²SCAN+rVV10_in_the_middle": {"upward_polarisation_of_its_structure_at_no_field_uC_per_cm2": -109.3, "upward_displacement_field_uC_per_cm2": -110.8, "strain_across_the_film_percent": 0.4}, "r²SCAN+rVV10_cation_planes_from_the_bottom": {"height_A": [0.0, 2.51, 5.0, 7.49, 9.98, 12.47, 14.95, 17.44], "cations'_offset_above_their_layer's_anions_A": [-0.55, -0.52, -0.52, -0.52, -0.52, -0.52, -0.52, null], "that_offset_in_the_bulk_A": [-0.5, -0.5, -0.5, -0.5, -0.5, -0.5, -0.5, -0.5], "states_at_the_Fermi_level_per_eV_and_cation": [0.044, 0.0097, 0.0013, 0.00026, 0.00016, 0.0011, 0.0078, 0.076], "cations'_mean_Bader_charge_e": [2.08, 2.22, 2.22, 2.22, 2.22, 2.23, 2.22, 1.88]}, "r²SCAN+rVV10_interfaces": {"bottom": {"outermost_cations_to_the_electrode's_first_plane_A": 2.61, "that_plane's_buckling_A": 0.36, "outermost_non-metals'_heights_beyond_those_cations_A": {"N": [-0.65, -0.62, -0.61, -0.57, -0.57, -0.56, -0.55, -0.5, -0.33]}, "contacts_from_the_film_to_the_electrode": [{"pair": "N–W", "per_nm2": 1.2, "shortest_and_mean_A": [2.73, 2.73]}, {"pair": "Al–W", "per_nm2": 20.5, "shortest_and_mean_A": [2.75, 3.06]}, {"pair": "Sc–W", "per_nm2": 16.9, "shortest_and_mean_A": [2.8, 3.48]}], "Bader_charge_of_the_electrode's_nearer_half_e_per_nm2": -3.79, "outermost_non-metals'_mean_Bader_charges_e": {"N": -2.21}, "search": "PET-MAD relaxed 192 structures, and DFT tried 4. In J/m² over the chosen one they had 0.01, 0.00, 0.28, 0.30 in r²SCAN+rVV10, roughly, and -0.11, 0.00, 0.14, 0.14 on PET-MAD."}, "top": {"outermost_cations_to_the_electrode's_first_plane_A": 2.43, "that_plane's_buckling_A": 0.38, "outermost_non-metals'_heights_beyond_those_cations_A": {"N": [0.05, 0.07, 0.33, 0.6, 0.79, 0.8]}, "contacts_from_the_film_to_the_electrode": [{"pair": "N–W", "per_nm2": 13.3, "shortest_and_mean_A": [2.07, 2.31]}, {"pair": "Sc–W", "per_nm2": 16.9, "shortest_and_mean_A": [2.63, 3.27]}, {"pair": "Al–W", "per_nm2": 19.3, "shortest_and_mean_A": [2.63, 2.89]}], "Bader_charge_of_the_electrode's_nearer_half_e_per_nm2": -0.52, "outermost_non-metals'_mean_Bader_charges_e": {"N": -2.0}, "search": "PET-MAD relaxed 192 structures, and DFT tried 4. In J/m² over the chosen one they had 0.00, 0.07, 0.06, 0.11 in r²SCAN+rVV10, roughly, and 0.00, 0.13, 0.19, 0.22 on PET-MAD."}}, "r²SCAN+rVV10_structure": {"formula": "Sc24N69Al48W60", "cell_A": [[5.636, 0.0, 0.0], [-2.818, 14.715, 0.0], [0.352, 4.69, 31.411]], "only_these_atoms_are_printed": "those from 0.7 Å inside the outermost cations' planes to 3.7 Å outside", "atoms_x_y_z_A": "W 4.09 0.06 -2.74; W 0.38 4.95 -2.74; W 2.25 9.78 -2.67; W 1.36 7.33 -2.65; W 4.17 7.37 -2.64; W 3.13 12.25 -2.59; W 0.29 12.37 -2.59; W 2.27 2.42 -2.59; W 5.08 2.50 -2.58; W -0.50 9.80 -2.56; W 1.24 0.02 -2.53; W 3.20 4.96 -2.39; Al 3.78 3.22 -0.07; Al 1.03 11.43 -0.04; Al 3.77 6.60 -0.03; Al 1.00 1.63 -0.02; Al 0.93 8.18 -0.01; Al -1.76 13.08 0.01; Sc 0.87 4.92 0.02; Sc 3.82 0.03 0.04; Sc 3.73 9.76 0.11; N 3.00 4.90 0.33; N 0.17 9.83 0.50; N -0.07 3.09 0.55; N -2.54 14.71 0.56; N 2.81 11.60 0.57; N 0.03 12.93 0.57; N 2.77 1.80 0.61; N -0.09 6.71 0.62; N 2.71 8.01 0.65; Al -0.03 3.34 17.27; Sc 2.93 4.97 17.30; Al 0.07 6.58 17.35; Al 2.82 8.07 17.40; Sc 0.06 9.99 17.48; N 0.91 4.94 17.50; Al 2.74 1.76 17.50; N 3.70 9.64 17.51; Al 2.98 11.39 17.54; Sc -2.47 14.63 17.55; Al 0.22 13.02 17.60; N 0.89 1.88 17.77; N 3.88 3.29 18.04; N 4.01 6.61 18.23; N 1.04 8.01 18.24; W 1.66 12.04 19.73; W -1.15 12.12 19.77; W -0.14 14.55 19.78; W 3.62 9.67 19.81; W 0.78 2.15 19.82; W 4.38 4.69 19.83; W 2.59 7.15 19.86; W 1.46 4.71 19.87; W -0.27 7.20 19.93; W 3.57 2.26 19.97; W 0.84 9.54 19.97; W 2.60 14.49 20.11"}}, "run_times": ["r²SCAN+rVV10 relaxation of the film's bulk crystal in VASP (12 atoms): 1,844 s on 32 vCPUs (AMD EPYC).", "r²SCAN+rVV10, PBEsol, LDA, RPBE, TASK band edges of the film's bulk crystal in VASP (12 atoms): 82 s on 32 vCPUs (Intel Xeon).", "HSE06 band edges of the film's bulk crystal in VASP (12 atoms): 927 s on 32 vCPUs (AMD EPYC).", "r²SCAN+rVV10 Berry phases and PBEsol optical permittivity of the film's bulk crystal in VASP (12 atoms): 672 s on 32 vCPUs (AMD EPYC).", "r²SCAN+rVV10 relaxation of an electrode's bulk crystal in VASP (2 atoms): 181 s on 16 vCPUs (AMD EPYC).", "r²SCAN+rVV10 relaxation and single points of a molecule in VASP (2 atoms): 178 s on 16 vCPUs (AMD EPYC).", "search for an interface's structure with the learned potential PET-MAD, 4 runs (129 to 132 atoms): 449 to 768 s each on 32 vCPUs (AMD EPYC, Intel Xeon).", "first relaxation of a capacitor with the learned potential PET-MAD, 18 runs (165 to 204 atoms): 19 to 51 s each on 8 vCPUs (AMD EPYC, Intel Xeon).", "r²SCAN+rVV10 relaxation of a capacitor in VASP, with steps from PET-MAD, 21 runs (165 to 204 atoms): 2,080 to 6,997 s each on 32 vCPUs (AMD EPYC, Intel Xeon).", "r²SCAN+rVV10 single point of a capacitor in VASP, with Bader charges by critic2, 3 runs (201 to 204 atoms): 1,304 to 1,661 s each on 32 vCPUs (Intel Xeon).", "PBEsol, LDA, RPBE single points of a capacitor in VASP, 3 runs (201 to 204 atoms): 1,463 to 1,880 s each on 32 vCPUs (AMD EPYC, Intel Xeon).", "PBEsol single point of a capacitor in VASP, 3 runs (201 to 204 atoms): 1,081 to 1,342 s each on 32 vCPUs (AMD EPYC, Intel Xeon).", "r²SCAN+rVV10 single point of a capacitor with spin in VASP, 3 runs (201 to 204 atoms): 3,350 to 4,531 s each on 32 vCPUs (AMD EPYC, Intel Xeon).", "TASK single point of a capacitor in VASP, 3 runs (201 to 204 atoms): 1,369 to 2,577 s each on 32 vCPUs (AMD EPYC).", "r²SCAN+rVV10 band edges and Berry phase of a crystal that repeats the film's middle in VASP, 3 runs (12 atoms): 82 to 86 s each on 32 vCPUs (AMD EPYC, Intel Xeon)."]}